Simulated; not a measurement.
{"formula": "La2CuAuAl6", "space_group": "P4mm", "property": "surface energy and work function", "of": {"face": "(0 0 1)", "terminations": ["La, with Al at 1.01 Å beneath it as cut", "Au, with 2 Al at 1.36 Å beneath it as cut"]}, "method": {"name": "r²SCAN on a slab", "program": "dft", "known_error": "In our r²SCAN tests, work functions were 0.2 eV too low on average and up to 0.7 (37 faces of 16 crystals), and five elements' mean surface energies within 21% of measurement; compounds' are untested."}, "notes": ["The surface stress is rough: in our test on one face of a metal, it went from 0.8 to 1.9 N/m with the mesh and the thickness.", "The cut breaks 21.4 La–Al (3.59 Å), 21.4 La–Au (3.41 Å) and 5.3 Au–Al (2.52 Å) bonds per nm², for the two new faces together.", "The slab's two sides differ, so its energy and stress are their means, and any pair of numbers is in the order of the terminations.", "The slab is bare and stoichiometric. A learned potential (PET-OMat) chose its cut and starting positions, from which r²SCAN relaxed it, with its middle held. A reconstruction may have been missed, and no other thickness was tried.", "The values leave out spin–orbit coupling."], "structure": {"cell": {"a": 4.328, "c": 10.797}, "sites": [["La", "1a", 0, 0, 0], ["La", "1b", 0.5, 0.5, 0.4919], ["Cu", "1a", 0, 0, 0.3568], ["Au", "1b", 0.5, 0.5, 0.8604], ["Al", "1a", 0, 0, 0.5816], ["Al", "1b", 0.5, 0.5, 0.0936], ["Al", "2c", 0.5, 0, 0.2451], ["Al", "2c", 0.5, 0, 0.7344]], "relaxed_in": "r²SCAN", "starting_structure": "a calculated one from the Materials Project", "slab": {"atoms": 10, "thickness_A": 10.8, "surface_cell": {"a": 4.33, "b": 4.33, "gamma": 90.0}}}, "values": {"mean_surface_energy_J_per_m2": 1.52, "work_function_eV": [2.52, 4.61], "mean_tensile_surface_stress_averaged_over_directions_N_per_m": 0.2, "outer_atoms_move_out_from_slab_middle_A": [{"La": -0.22}, {"Au": -0.1}]}, "ground_state": {"method": "r²SCAN", "program": "dft", "energy_above_hull_meV_per_atom": 2, "magnetic_order": "none"}, "notes_on_the_results": {"notes": ["Another cut of this face gives 1.45 J/m², as the mean of its two sides."]}, "run_times": {"this_property": ["The learned potential PET-OMat, first guess at the structure, which DFT may not use (10 atoms): 8 s on 4 vCPUs (AMD EPYC).", "The learned potential PET-OMat, screening and relaxations of candidate slabs, 3 runs (at most 112 atoms): from 25 s (1 face) to 3.1 min (12 faces) on 16 vCPUs, summing to 4.0 min.", "r²SCAN relaxation in a fixed cell, 4 runs (cell with vacuum): from 19 s (10 atoms, 81 k-points, 4 steps) to 74 s (40 atoms, 18 k-points, 6 steps) on 16 vCPUs, summing to 2.5 min.", "r²SCAN single point, 5 runs: from 14 s (10 atoms, 1,183 k-points) to 78 s (30 atoms, 78 k-points, cell with vacuum) on 16 vCPUs, summing to 3.0 min.", "r²SCAN single point, 2 runs (10 atoms, 169 k-points, cell with vacuum): 42 s each on 4 vCPUs (Intel Xeon).", "Together these used 2.6 vCPU-hours.", "These runs were for 4 cuts of its faces together."]}}